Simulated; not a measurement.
{"formula": "MnCu2Al3", "space_group": "P4/mmm", "property": "optical response and colour of a metal", "method": {"name": "r²SCAN", "program": "dft", "known_error": "In our tests on 21 metals, its reflectance near 633 nm missed the measured one by 4 percentage points in the median, but by 19 to 28 in copper, TiN and AuAl₂, and in an earlier test by 38 in VN."}, "notes": ["The spectrum is that of independent particles, without local fields or spin–orbit coupling. The free electrons' damping isn't calculated, but taken as 0.1 eV. The transitions between bands are smeared by 0.1 eV, and their lifetimes, which would smooth peaks and dips, are left out.", "A reflectance is a flat surface's at normal incidence, and the colour is that of its mirror reflection in daylight. They and ε are means over polarisations. The film is free-standing and has that mean ε, and the sunlight is AM1.5G. The sphere is far smaller than the wavelength, and a value for a range is a mean over photon energy.", "r²SCAN puts the filled d bands of Cu too high, so any transitions from them begin too low, in a true metal by some tenths of an eV. These are the figures of the magnetic order that is given, and can change much with that order. The plasma energy and colour can be far off if the moments are false.", "The lowest plasmon is taken as the first energy at which ε₁ rises through zero with an ε₂ under 2, or under 5 if that zero is sharp. The strongest peak of energy loss can lie far higher. Over 8 eV ε₁ often grazes zero, so the plasmon can be many eV wide, and another zero could have counted. Its energy hasn't been tested against measurement.", "The remaining notes are on the crystal's structure and ground state.", "r²SCAN can give a metal moments that are too large, or that the real one lacks, and can choose the wrong order."], "caution": "The crystal's structure or ground state is in some doubt; see the notes after the results.", "structure": {"cell": {"a": 2.85, "c": 9.713}, "sites": [["Mn", "1a", 0, 0, 0], ["Cu", "2g", 0, 0, 0.3395], ["Al", "1d", 0.5, 0.5, 0.5], ["Al", "2h", 0.5, 0.5, 0.1736]], "relaxed_in": "r²SCAN", "starting_structure": "a calculated one from the Alexandria database"}, "values": {"unscreened_plasma_energy_of_free_electrons_eV": 5.55, "least_unscreened_plasma_energy_over_polarisations_eV": 5.29, "polarisation_of_plasmon_and_onset": "none, as they are those of the mean ε", "lowest_plasmon_eV": 17.28, "interband_onset_eV": null, "reflectance_percent": {"450 nm": 61, "550 nm": 61, "633 nm": 61, "650 nm": 61}, "permittivity_at_633_nm": {"ε1": -5.0, "ε2": 26}, "interband_ε2": {"0.5 eV": 55, "0.75 eV": 49, "1 eV": 31, "1.25 eV": 35, "1.5 eV": 34, "2 eV": 25, "3 eV": 17, "5 eV": 7.2}, "plasmonic_quality_−ε1/ε2_at_633_nm": 0.19, "colour_CIELAB": {"L*": 82, "a*": 0, "b*": -1, "C*": 1}, "sunlight_absorbed_by_an_opaque_piece_percent": 35, "daylight_through_a_10_nm_film_percent": 17, "width_of_hyperbolic_range_eV": 0.0, "absorption_of_a_small_sphere_in_water_um2_per_um3": {"400 to 700 nm": 12, "700 to 1350 nm": 4.3}, "mean_interband_ε2_from_800_to_2500_nm": 40}, "ground_state": {"method": "r²SCAN", "program": "dft", "energy_above_hull_meV_per_atom": 18, "magnetic_order": "ferromagnetic", "kind_of_order_is_decided_in_this_method": false}, "notes_on_the_results": {"notes": ["The free electrons' plasma energy is 5.55 eV (5.7 across c and 5.3 along c). With the transitions between bands, the lowest plasmon lies at 17.28 eV, where the mean ε₁ rises through zero and ε₂, with the free electrons' part, is 0.46.", "Up to 8 eV, the mean ε₂ of the transitions between bands has a local peak of 55 at 0.6 eV. It is already over 1 at 0.3 eV, the lowest energy that is looked at, so no onset is given. A clear window, in which it stays under 1 just above the plasmon, is looked for only where the plasmon lies under 5 eV.", "At 633 nm, depending on the polarisation, it reflects 58% across c and 67% along c, a contrast of 9 points.", "The absorption of a small sphere of it in water has no strong, clear peak between 0.5 and 5 eV, but rises to 75 μm² per μm³ by 5 eV. The sphere's plasmon needs ε₁ near −3.5 and a small ε₂.", "From 1.17 eV to 1.33 eV, ε₁ is negative for one polarisation and positive for another. But to count as hyperbolic it has to be larger in size than ε₂ in both, and no such range is 0.05 eV wide. Within that stretch it comes nearest at 1.24 eV, where ε is −3.4 + 32i across c and 3.3 + 43i along c.", "The remaining notes are on the crystal's structure and ground state.", "The magnetic order is undecided, since the lowest states are too close to rank with confidence."]}, "run_times": {"this_property": ["r²SCAN single point with independent-particle optics (6 atoms, 1,152 k-points, 64 bands, k·p interpolation between the k-points, spin-polarised): 1.8 min on 4 vCPUs (AMD EPYC)."]}}